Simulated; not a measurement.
{"film": "amorphous Hf₂Si₂O₅N₂", "guest": "Cu", "method": "Plane-wave PAW DFT in our DFT code, at Γ, in fixed periodic cells with one added atom of the guest. Many starts were proposed by a learned potential, and r²SCAN found every structure here, with a cutoff of 330 eV, coarse grids and a held total spin. Energies are single points at those structures, with a free spin and the program's search for lower electronic states, in r²SCAN, r²SCAN+rVV10 and PBEsol at 570 eV, and in HSE06 and DD-PBE0 at 510 eV. (The cutoffs are smooth, and the program's warnings quote their upper ends, 10% higher.) Another method may prefer another site, spin or path than r²SCAN's. DD-PBE0 is PBE0 with 1/ε∞ of exact exchange, here 0.27. A full shell with a wide gap was tested for a magnetic state only in r²SCAN. There is no spin–orbit coupling, and no thermal or zero-point term. A cell's highest filled and lowest empty Kohn–Sham levels are given where they lie at the guest, shifted for its images, which can put them outside the gap.", "cells": "The film is modelled by 6 periodic cells, with no surface, which were chosen from 12 for a low energy, a wide gap and few dangling bonds. First the learned potential PET-MAD-S 1.6 quenched them from the melt at a median rate of about 70 K/ps, with springs to keep hot anions from pairing. r²SCAN, in an earlier build of our DFT code, then aged each by keeping whichever of over 100 local disturbances lowered it, and r²SCAN+rVV10 relaxed it to zero stress. This record uses 2 of them.", "check_against_measurements": "We found no measured energy of solution or charge level to check these against. Ten ions' bonds in silica, two silicate glasses and As₂Se₃ were a mean of 3.7% from those in X-ray absorption, and mostly too long, which missed our mark of 3%. The measured ions have compensating charges nearby, which these lack, and six are in a glass of another composition.", "known_errors": "Cells scatter by a median 0.14 eV, and in 10 trials another seed's first search moved the stablest energy by a mean of 0.15 eV (each about 6% of a typical one), and at worst by 0.65 eV. In cells four times as large, 9 energies at charge +1 moved by a mean of 0.02 eV (about 1%), 16 at +2 by 0.10 eV (2%), and 10 at higher charges by 0.25 eV (5%), and at worst by 0.53 eV. About a tenth of charged sites have a potential that is centred away from the guest, and can be further off. VASP's r²SCAN, at the same structures, differed from 21 energies of solution by a mean of 0.04 eV (1.5%). A search twice as hard found a site over 0.1 eV lower for 16 of 81 charges, and ended that much higher for 3. Real films have rarer and deeper sites, and other defects, than a few small cells do, and their density may differ.", "film_alone": {"atoms_in_a_cell": {"Hf": 20, "N": 20, "O": 50, "Si": 20}, "density_g_per_cm3": 6.31, "r²SCAN_permittivity_at_Γ_as_a_median_of_three_cells": {"static": 11.9, "optical": 3.76}, "gap_at_Γ_eV": {"r²SCAN": 3.48, "r²SCAN+rVV10": 3.44, "PBEsol": 3.03, "HSE06": 4.38, "DD-PBE0": 5.3}}, "definitions": "An energy of solution is that of moving one atom from its own crystal (fcc Cu, relaxed in each semilocal method on a dense mesh), or from the vacuum, to the lowest site found in a cell. Any electrons go to or from the middle of that method's gap. A real contact sets another Fermi level, and each eV higher adds the charge × 1 eV, so a negative energy needn't mean that the metal dissolves. A charge is the whole cell's, and needn't be the guest's oxidation state. Its images are corrected by Kumagai and Oba's scheme. Charges from −1 to +2 were tried. A learned potential relaxed over 100 starts in a cell, in its voids and its bonds, and at each charge r²SCAN relaxed the lowest few and some others. The guest replaces no atom, so a slow reaction with the film could end lower. A charge has values only if r²SCAN leaves no loose electron, hole or spin in the film in at least half of the cells, though the film's own bonds may take up or give a pair of electrons. A level under 0 or over the gap lies in a band. Two of the film's atoms count as bonded up to 0.33 Å over their covalent radii's sum, unless both are Si, Ge, B or P and they share two or more N, O or C neighbours. A bond is listed as broken or made only if their distance also changes by over 0.5 Å, and a metal's contacts with metals, Si or Ge aren't listed.", "stablest_charge_at_mid-gap": {"r²SCAN": "+1", "r²SCAN+rVV10": "+1", "PBEsol": "+1", "HSE06": "+1", "DD-PBE0": "+1"}, "its_mean_energy_of_solution_eV": {"from_its_crystal": {"r²SCAN": 1.04, "r²SCAN+rVV10": 0.92, "PBEsol": 0.95}, "from_the_free_atom": {"r²SCAN": -2.85, "r²SCAN+rVV10": -3.22, "PBEsol": -3.13, "HSE06": -2.25, "DD-PBE0": -2.28}}, "references'_moments_μB": {"the_free_atom": 1.0}, "mean_charge_levels_over_the_valence_edge_eV": {"r²SCAN": {"+2/+1": 0.57, "+1/−1": 2.39}, "r²SCAN+rVV10": {"+2/+1": 0.56, "+1/−1": 2.37}, "PBEsol": {"+2/+1": 0.17, "+1/−1": 2.17}, "HSE06": {"+2/+1": 1.25, "+1/−1": 3.06}, "DD-PBE0": {"+2/+1": 1.76, "+1/−1": 3.55}}, "methods_agree_on": {"the_stablest_charge": true, "the_sign_from_its_crystal": true, "the_sign_from_the_free_atom": true}, "by_charge": {"−1": {"mean_from_its_crystal_eV": {"r²SCAN": 2.35, "r²SCAN+rVV10": 2.22, "PBEsol": 2.26}, "mean_from_the_free_atom_eV": {"r²SCAN": -1.55, "r²SCAN+rVV10": -1.91, "PBEsol": -1.81, "HSE06": -0.51, "DD-PBE0": -0.49}, "r²SCAN_lowest_sites": {"cell 1": {"charge_correction_in_that_eV": 0.12, "film's_bonds_changed": {"broken": {"Hf–O": 3, "Hf–N": 2, "Si–O": 1}, "made": {"Hf–N": 2, "Hf–O": 7}}, "neighbours_Å": "O 1.88, N 1.94, O 2.01", "guest's_Bader_charge_e": 0.65, "cell's_moment_μB": 0, "highest_filled_level": {"over_the_film's_valence_edge_eV": 1.44, "share_on_the_guest": 0.23}}, "cell 2": {"charge_correction_in_that_eV": 0.17, "film's_bonds_changed": "none", "guest's_Bader_charge_e": -0.27, "cell's_moment_μB": 0, "highest_filled_level": {"over_the_film's_valence_edge_eV": 1.73, "share_on_the_guest": 0.35}, "lowest_empty_level": {"over_the_film's_valence_edge_eV": 3.41, "share_on_the_guest": 0.08}}}}, "0": {"mean_from_its_crystal_eV": {"r²SCAN": 2.0, "r²SCAN+rVV10": 1.86, "PBEsol": 1.97}, "mean_from_the_free_atom_eV": {"r²SCAN": -1.9, "r²SCAN+rVV10": -2.27, "PBEsol": -2.1, "HSE06": -1.13, "DD-PBE0": -1.14}, "r²SCAN_lowest_sites": {"cell 1": {"film's_bonds_changed": "none", "neighbours_Å": "O 1.95, N 2.15, O 2.54, Hf 2.73", "guest's_Bader_charge_e": 0.28, "cell's_moment_μB": 1.0, "guest's_Hirshfeld_moment_μB": 0.3, "highest_filled_level": {"over_the_film's_valence_edge_eV": 2.27, "share_on_the_guest": 0.39}, "lowest_empty_level": {"over_the_film's_valence_edge_eV": 3.26, "share_on_the_guest": 0.3}}, "cell 2": {"film's_bonds_changed": {"broken": {"Hf–O": 1, "Si–O": 1}, "made": {"Hf–O": 2, "Hf–N": 1, "Si–O": 1}}, "neighbours_Å": "N 1.89, O 1.97, O 2.24", "guest's_Bader_charge_e": 0.62, "cell's_moment_μB": 1.0}}}, "+1": {"mean_from_its_crystal_eV": {"r²SCAN": 1.04, "r²SCAN+rVV10": 0.92, "PBEsol": 0.95}, "mean_from_the_free_atom_eV": {"r²SCAN": -2.85, "r²SCAN+rVV10": -3.22, "PBEsol": -3.13, "HSE06": -2.25, "DD-PBE0": -2.28}, "r²SCAN_lowest_sites": {"cell 1": {"charge_correction_in_that_eV": 0.12, "film's_bonds_changed": "none", "neighbours_Å": "N 1.90, N 1.97, O 2.18, O 2.25, Hf 2.73", "guest's_Bader_charge_e": 0.57, "cell's_moment_μB": 0, "highest_filled_level": {"over_the_film's_valence_edge_eV": 0.07, "share_on_the_guest": 0.53}}, "cell 2": {"charge_correction_in_that_eV": 0.17, "film's_bonds_changed": {"broken": {"Si–O": 1}, "made": {"Hf–O": 2, "Si–O": 1}}, "neighbours_Å": "N 1.89, O 1.97, O 2.26", "guest's_Bader_charge_e": 0.63, "cell's_moment_μB": 0, "highest_filled_level": {"over_the_film's_valence_edge_eV": 0.17, "share_on_the_guest": 0.69}}}}}, "doubts": ["Some of these results are doubtful; see the notes after them."], "notes_on_the_results": {"doubts": ["At charge 0 in cell 2, in r²SCAN, r²SCAN+rVV10, PBEsol and HSE06, an electron lies in the film, away from the guest.", "At charge 0 in cell 2, in DD-PBE0, much of the spin lies in the film, away from the guest."]}, "run_times": ["the guest's starting places, by geometry alone, 2 runs: 12 to 13 s each on 4 vCPUs (Intel Xeon).", "relaxations with a learned potential, and not DFT, 16 runs (111 atoms): 7 to 32 s each on one shared H100.", "relaxations at each charge, in r²SCAN at the searches' cutoff, in our DFT code, 2 runs (111 atoms): 81 to 94 s each on one H200.", "single points in r²SCAN, then r²SCAN+rVV10, then PBEsol, with the search for lower states, in our DFT code, 10 runs (110 to 111 atoms): 100 to 434 s each on 8 vCPUs (AMD EPYC, Intel Xeon).", "single points in HSE06, then DD-PBE0, with the search for lower states, in our DFT code, 10 runs (110 to 111 atoms): 17 to 41 s each on one H200.", "relaxations of the film with the guest taken out, in r²SCAN at the searches' cutoff, in our DFT code, 2 runs (110 atoms): 514 to 675 s each on 4 vCPUs (AMD EPYC).", "single points in r²SCAN, with the search for lower states, in our DFT code (110 atoms): 104 s on 8 vCPUs (AMD EPYC).", "the free atom in r²SCAN, in our DFT code (1 atoms): 21 s on 8 vCPUs (AMD EPYC).", "the free atom in r²SCAN+rVV10, in our DFT code (1 atoms): 31 s on 8 vCPUs (AMD EPYC).", "the free atom in PBEsol, in our DFT code (1 atoms): 10 s on 8 vCPUs (AMD EPYC).", "the free atom in HSE06, in our DFT code (1 atoms): 35 s on 8 vCPUs (AMD EPYC).", "the free atom in DD-PBE0, in our DFT code (1 atoms): 33 s on 8 vCPUs (AMD EPYC).", "the guest's own crystal, relaxed in r²SCAN, in our DFT code (1 atoms): 8 s on 8 vCPUs (AMD EPYC).", "the guest's own crystal, relaxed in r²SCAN+rVV10, in our DFT code (1 atoms): 10 s on 8 vCPUs (AMD EPYC).", "the guest's own crystal, relaxed in PBEsol, in our DFT code (1 atoms): 7 s on 8 vCPUs (AMD EPYC)."]}